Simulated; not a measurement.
{"material": "amorphous Ta₀.₅Ti₀.₅O₁.₆₄N₀.₄₁ on GaN", "family": "amorphous insulators on GaN and silicon carbide", "design": {"channel": "GaN", "host": "Ti", "guest": "Ta", "share": 0.5, "nitrogen": 0.2}, "what": "one cell of amorphous Ta₀.₅Ti₀.₅O₁.₆₄N₀.₄₁", "formula": "Ta17Ti17N15O54", "method": "Quenched from the melt with the learned potential PET-MAD, which also gave the vibrations, and relaxed with its cell in r²SCAN (our DFT code). The gap with vibrations is from one snapshot, so its difference from the gap at rest is noisy. A gap is at Γ. It passes over one filled level for every 20 anions, and up to as many empty ones that are spread over fewer than ten atoms. The optical permittivity is from r²SCAN in VASP.", "check_against_measurements": {"summary": "Barriers for holes were compared with 18 photoemission values from three groups, mostly of simple oxides on GaN. A change of insulator within one group's values was 0.63 eV off, against 1.03 eV for predicting no change, but among the metal oxides alone it was hardly better than predicting no change. Barriers for electrons failed the same check (1.6 eV off, no better than no change), and oxynitrides, the interface's own dipole and the other properties are unchecked.", "properties": {"barrier for holes": {"bar": "missed, with an error in a change of 0.63 eV, where 0.5 was allowed and predicting no change gives 1.03", "least_change_taken_as_resolved": "0.65 eV"}}, "failed": {"barrier for electrons": "an error in a change of 1.63 eV, against a bar of 0.50 and 1.60 for predicting no change"}}, "known_limit": "Against 12 measured cases on GaN and SiC, ten of this method's conduction edges were within about 0.8 eV, as often high as low. MgO's was about 3 eV too low, and that of an oxide of Al and Ti 1.5 eV too high. So a change in the barrier for electrons between insulators was no better than predicting none.", "caveats": ["By our own rule, a cell is partly crystallised if its cations' strongest Bragg peak is over half a perfect crystal's. Glassy ones have 0.15 to 0.4 of it, and some lie between.", "The hybrid's gaps of these glasses can miss those of real films by about 2 eV either way. Silica's is 9.9 eV against a measured 8.9 (Afanas'ev and Stesmans, 2000), and MgO's barriers on GaN are 2.3 eV for holes and 0.1 for electrons, against a measured 1.2 and 2.8 (Supardan and colleagues, 2019)."], "quench_ps": 13.8, "partly_crystallised": false, "density_g_cm3": 6.246, "optical_permittivity_zz": 5.588, "gap_ev": {"r2scan": 2.727, "hse06": 3.694, "dielectric_dependent_pbe0": 3.859, "dielectric_dependent_pbe0_with_vibrations": 3.614}, "cations": {"Ta": {"anions_around": 5.941, "median_bond_angstrom": 2.0}, "Ti": {"anions_around": 5.412, "median_bond_angstrom": 1.927}}, "largest_force_left_ev_angstrom": 0.056, "structure_from_learned_potential": {"lattice_angstrom": [[11.005, 0.0, 0.0], [0.0, 11.005, 0.0], [0.0, 0.0, 11.005]], "sites_fractional": [["O", 0.7659, 0.6984, 0.4782], ["Ta", 0.3025, 0.4805, 0.2969], ["Ta", 0.4839, 0.0139, 0.506], ["Ta", 0.2832, 0.6945, 0.8598], ["O", 0.7526, 0.7812, 0.2667], ["O", 0.9774, 0.4174, 0.4434], ["O", 0.8907, 0.9564, 0.4245], ["Ta", 0.9612, 0.322, 0.9561], ["Ta", 0.6084, 0.7159, 0.9181], ["Ti", 0.5673, 0.6161, 0.5618], ["O", 0.933, 0.1467, 0.97], ["N", 0.423, 0.163, 0.4255], ["Ta", 0.9868, 0.3394, 0.6318], ["Ti", 0.8387, 0.8521, 0.1245], ["O", 0.9525, 0.889, 0.9903], ["O", 0.045, 0.0539, 0.7615], ["O", 0.9885, 0.8952, 0.2303], ["O", 0.9069, 0.1786, 0.3291], ["Ti", 0.5414, 0.2596, 0.3485], ["O", 0.9835, 0.5159, 0.991], ["Ti", 0.3511, 0.967, 0.7485], ["Ta", 0.9489, 0.7002, 0.9279], ["O", 0.7761, 0.0672, 0.794], ["O", 0.2751, 0.8135, 0.7389], ["N", 0.7841, 0.3721, 0.9381], ["O", 0.7343, 0.336, 0.1967], ["O", 0.2596, 0.8259, 0.2379], ["O", 0.5175, 0.7474, 0.4816], ["O", 0.1291, 0.2357, 0.5917], ["Ta", 0.6471, 0.3943, 0.0525], ["N", 0.1174, 0.5745, 0.2768], ["O", 0.6845, 0.2974, 0.4407], ["Ti", 0.3134, 0.395, 0.9722], ["N", 0.3057, 0.0923, 0.6453], ["O", 0.6422, 0.5451, 0.1691], ["N", 0.4509, 0.0041, 0.0661], ["N", 0.4916, 0.083, 0.828], ["Ta", 0.0726, 0.5657, 0.4707], ["O", 0.8654, 0.6025, 0.8109], ["O", 0.6516, 0.8666, 0.8498], ["N", 0.8217, 0.4102, 0.653], ["O", 0.5918, 0.1407, 0.2505], ["Ti", 0.0026, 0.0428, 0.3304], ["O", 0.459, 0.6973, 0.8421], ["O", 0.5991, 0.2221, 0.0246], ["O", 0.3564, 0.3234, 0.5996], ["Ta", 0.1046, 0.7605, 0.2545], ["O", 0.9647, 0.6522, 0.5856], ["O", 0.8635, 0.5326, 0.274], ["Ta", 0.2467, 0.1866, 0.4694], ["O", 0.097, 0.1083, 0.1898], ["N", 0.2544, 0.044, 0.8751], ["Ti", 0.3968, 0.7825, 0.3696], ["N", 0.99, 0.3477, 0.1686], ["O", 0.3203, 0.2277, 0.0866], ["O", 0.0869, 0.7481, 0.4201], ["O", 0.4495, 0.3836, 0.2921], ["N", 0.2471, 0.5247, 0.469], ["O", 0.7443, 0.9796, 0.0994], ["Ta", 0.7142, 0.6119, 0.3043], ["N", 0.6709, 0.6298, 0.7036], ["O", 0.2821, 0.5155, 0.8436], ["O", 0.2974, 0.7651, 0.0111], ["O", 0.8789, 0.1972, 0.5873], ["O", 0.3491, 0.9156, 0.462], ["Ti", 0.9999, 0.5237, 0.161], ["Ti", 0.47, 0.2301, 0.7155], ["Ti", 0.6224, 0.0004, 0.7516], ["Ti", 0.604, 0.0782, 0.1032], ["N", 0.021, 0.3024, 0.7957], ["O", 0.1063, 0.6979, 0.8727], ["Ta", 0.1646, 0.2574, 0.167], ["Ti", 0.3752, 0.1234, 0.9582], ["O", 0.1069, 0.479, 0.6357], ["Ta", 0.7211, 0.4654, 0.7855], ["O", 0.4681, 0.4138, 0.0102], ["Ta", 0.7214, 0.2605, 0.6017], ["O", 0.9928, 0.7013, 0.1179], ["O", 0.6255, 0.9737, 0.4249], ["Ta", 0.8264, 0.7178, 0.661], ["O", 0.756, 0.8757, 0.6153], ["O", 0.2511, 0.4525, 0.1285], ["Ti", 0.4063, 0.8517, 0.1168], ["N", 0.5997, 0.3466, 0.7302], ["O", 0.3295, 0.2676, 0.8408], ["O", 0.4981, 0.9177, 0.6592], ["O", 0.903, 0.8222, 0.7894], ["O", 0.5354, 0.7593, 0.0606], ["O", 0.4899, 0.8551, 0.2645], ["Ti", 0.8729, 0.333, 0.2947], ["O", 0.1389, 0.3111, 0.9925], ["O", 0.1432, 0.0601, 0.4178], ["O", 0.6385, 0.5423, 0.9337], ["Ti", 0.7566, 0.8715, 0.4455], ["Ti", 0.2905, 0.4709, 0.6269], ["Ta", 0.9204, 0.0107, 0.8631], ["N", 0.5887, 0.1343, 0.6191], ["N", 0.2181, 0.3003, 0.3353], ["O", 0.4269, 0.5627, 0.629], ["O", 0.6194, 0.5309, 0.4231], ["O", 0.7824, 0.7323, 0.0149], ["O", 0.3851, 0.6277, 0.2919], ["Ti", 0.1841, 0.16, 0.7632]]}, "structure_after_r2scan": {"lattice_angstrom": [[10.854, -0.109, 0.081], [-0.109, 10.818, 0.022], [0.081, 0.022, 11.24]], "sites_fractional": [["O", 0.7727, 0.6862, 0.4862], ["Ta", 0.3124, 0.4816, 0.2858], ["Ta", 0.4783, 0.0154, 0.5081], ["Ta", 0.2896, 0.6928, 0.8639], ["O", 0.7587, 0.7808, 0.2742], ["O", 0.9772, 0.4245, 0.4507], ["O", 0.8897, 0.951, 0.4305], ["Ta", 0.9607, 0.326, 0.9389], ["Ta", 0.6174, 0.7288, 0.931], ["Ti", 0.5855, 0.6103, 0.5507], ["O", 0.9148, 0.1502, 0.9511], ["N", 0.426, 0.1627, 0.4222], ["Ta", 0.9921, 0.3458, 0.6254], ["Ti", 0.8426, 0.8564, 0.1297], ["O", 0.9422, 0.8977, 0.9845], ["O", 0.0287, 0.0536, 0.7569], ["O", 0.985, 0.9007, 0.2326], ["O", 0.9003, 0.1791, 0.3353], ["Ti", 0.5625, 0.2668, 0.3506], ["O", 0.9751, 0.5175, 0.9962], ["Ti", 0.3424, 0.958, 0.7416], ["Ta", 0.9489, 0.7059, 0.9289], ["O", 0.7682, 0.0943, 0.7567], ["O", 0.2697, 0.7999, 0.7341], ["N", 0.7763, 0.378, 0.9466], ["O", 0.7144, 0.3365, 0.2211], ["O", 0.2608, 0.8337, 0.2403], ["O", 0.5624, 0.7223, 0.4202], ["O", 0.139, 0.2393, 0.5943], ["Ta", 0.6438, 0.394, 0.0623], ["N", 0.1145, 0.5784, 0.2736], ["O", 0.6918, 0.2747, 0.4644], ["Ti", 0.3125, 0.3877, 0.9748], ["N", 0.3077, 0.0856, 0.6363], ["O", 0.6359, 0.5477, 0.172], ["N", 0.4389, 0.0055, 0.0606], ["N", 0.4795, 0.0756, 0.8268], ["Ta", 0.08, 0.5756, 0.4643], ["O", 0.8613, 0.6067, 0.8151], ["O", 0.6805, 0.8863, 0.8634], ["N", 0.8275, 0.3942, 0.6795], ["O", 0.5912, 0.1342, 0.2622], ["Ti", 0.9989, 0.046, 0.3381], ["O", 0.4673, 0.7277, 0.849], ["O", 0.6096, 0.2151, 0.0413], ["O", 0.364, 0.329, 0.5893], ["Ta", 0.1033, 0.7653, 0.252], ["O", 0.975, 0.6475, 0.5911], ["O", 0.8546, 0.5374, 0.2774], ["Ta", 0.2509, 0.1924, 0.465], ["O", 0.0869, 0.1096, 0.1935], ["N", 0.2391, 0.0337, 0.864], ["Ti", 0.4138, 0.7808, 0.3546], ["N", 0.9845, 0.3527, 0.1854], ["O", 0.3046, 0.223, 0.0767], ["O", 0.0784, 0.7541, 0.4155], ["O", 0.4566, 0.385, 0.2911], ["N", 0.2601, 0.54, 0.451], ["O", 0.741, 0.9794, 0.1113], ["Ta", 0.6977, 0.6135, 0.3098], ["N", 0.6747, 0.6186, 0.6953], ["O", 0.2934, 0.5162, 0.8595], ["O", 0.2939, 0.7621, 0.0149], ["O", 0.8986, 0.2018, 0.5768], ["O", 0.3629, 0.8839, 0.4722], ["Ti", 0.9878, 0.5286, 0.1638], ["Ti", 0.4605, 0.2259, 0.7104], ["Ti", 0.61, 0.9961, 0.7514], ["Ti", 0.5952, 0.0711, 0.1173], ["N", 0.038, 0.3046, 0.7895], ["O", 0.1096, 0.6965, 0.8813], ["Ta", 0.1542, 0.2617, 0.171], ["Ti", 0.3578, 0.1138, 0.9506], ["O", 0.1264, 0.4864, 0.625], ["Ta", 0.7091, 0.4632, 0.7914], ["O", 0.4714, 0.4002, 0.0089], ["Ta", 0.7322, 0.2369, 0.6252], ["O", 0.9958, 0.7098, 0.1158], ["O", 0.6248, 0.9714, 0.4367], ["Ta", 0.8335, 0.7124, 0.6623], ["O", 0.7546, 0.8667, 0.6175], ["O", 0.2559, 0.4515, 0.1257], ["Ti", 0.3989, 0.8529, 0.1157], ["N", 0.5939, 0.3381, 0.7363], ["O", 0.3169, 0.2621, 0.838], ["O", 0.4977, 0.906, 0.6613], ["O", 0.9103, 0.8241, 0.7859], ["O", 0.5402, 0.7656, 0.0685], ["O", 0.4902, 0.8818, 0.2576], ["Ti", 0.8643, 0.3373, 0.3064], ["O", 0.1236, 0.3167, 0.0002], ["O", 0.1446, 0.0616, 0.4199], ["O", 0.6302, 0.551, 0.9336], ["Ti", 0.7529, 0.8623, 0.4495], ["Ti", 0.3016, 0.4819, 0.6013], ["Ta", 0.8971, 0.0088, 0.8488], ["N", 0.5765, 0.1284, 0.6238], ["N", 0.2185, 0.3045, 0.3318], ["O", 0.4345, 0.5854, 0.6194], ["O", 0.6299, 0.5011, 0.432], ["O", 0.7837, 0.729, 0.0249], ["O", 0.3931, 0.6347, 0.2615], ["Ti", 0.1754, 0.1598, 0.7559]]}, "run_times": ["r²SCAN and HSE06 on the channel's crystal in our DFT code (4 atoms): 11 s on 16 vCPUs (Intel Xeon).", "melt, quench and vibrations of the glass with PET-MAD, 6 runs (103 atoms): 1,838 to 2,485 s each on 4 vCPUs (AMD EPYC).", "r²SCAN relaxation of the glass in our DFT code, 6 runs (103 atoms): 249 to 842 s each on 16 vCPUs (AMD EPYC, Intel Xeon).", "levels of the glass in our DFT code, once with HSE06 and twice with dielectric-dependent PBE0, 6 runs (103 atoms): 284 to 391 s each on 16 vCPUs (AMD EPYC, Intel Xeon).", "melt and quench of the insulator on the channel with PET-MAD, 10 runs (286 atoms): 745 to 3,928 s each on 16 vCPUs (AMD EPYC, Intel Xeon).", "r²SCAN relaxation of the stack in our DFT code, 10 runs (376 atoms): 342 to 1,274 s each on 16 vCPUs (AMD EPYC, Intel Xeon)."]}